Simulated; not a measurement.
{"formula": "CaVSi4O10", "space_group": "P4/ncc", "property": "refractive index and optical absorption", "method": {"name": "r²SCAN+U by independent particles, moved to HSE06's gap, without excitons, local fields, phonons or spin–orbit coupling", "program": "dft", "known_error": "We have no test on magnets, and in our tests on 54 other crystals with direct gaps over 1.2 eV, it missed the refractive index measured below the gap by 3% on average."}, "notes": ["In a magnet one shift for all transitions is crude, and those within an ion's own shell, which colour many such crystals, are missing. Its magnetic order, with its orbitals, has less symmetry than the given structure, and so adds to any difference between polarisations. Domains, or warmth, would average that part out.", "The onsets share the error of HSE06's gap. In our tests on seven magnetic oxides of Ti or V, HSE06's gap was 0.9 to 2.2 eV wider than the measured one.", "The remaining notes are on the crystal's structure and ground state.", "In our tests on oxides, the gap in r²SCAN with a U missed measured ones by 0.5 eV on average, and was about as often too wide as too narrow.", "r²SCAN+U can choose the wrong magnetic order, or give one to a crystal that really has none."], "caution": "Some of these results are doubtful; see the notes after them.", "structure": {"origin_choice": 2, "cell": {"a": 7.425, "c": 15.172}, "sites": [["Ca", "4b", 0.75, 0.25, 0], ["V", "4c", 0.25, 0.25, 0.0744], ["Si", "16g", 0.0019, 0.0804, 0.3522], ["O", "8f", 0.5448, 0.4552, 0.25], ["O", "16g", 0.0021, 0.2029, 0.8721], ["O", "16g", 0.0029, 0.645, 0.4182]], "relaxed_in": "r²SCAN+U (U = 1 eV on V)", "starting_structure": "a calculated one from the Materials Project"}, "values": {"refractive_index_at_long_wavelengths": 1.61, "electronic_permittivity": 2.6, "refractive_index_at_589_nm": 1.63, "refractive_index_at_589_nm_by_polarisation": {"across c": 1.62, "along c": 1.64}, "birefringence_at_long_wavelengths": 0.019, "birefringence_at_589_nm": 0.024, "abbe_number": 54, "onset_of_direct_absorption_at_1_per_μm_eV": 4.54, "onset_above_band_gap_eV": 1.26, "onset_of_direct_absorption_at_10_per_μm_eV": 5.55, "direct_absorption_at_589_nm_per_μm": 0, "efficiency_of_an_ideal_solar_cell_0.5_μm_thick_by_direct_absorption_percent": 0.1}, "ground_state": {"method": "r²SCAN+U", "program": "dft", "energy_above_hull_meV_per_atom": 66, "magnetic_order": "antiferromagnetic"}, "notes_on_the_results": {"notes": ["Every transition is moved up by 1.19 eV, which makes the least direct gap 3.28 eV, as in HSE06. That is also its band gap.", "The transition across r²SCAN+U's least direct gap, at M, is forbidden or nearly so: its Kane energy 2|p|²/m is under 0.01 eV. The first transition at that point whose mean Kane energy is 1 eV or more lies 2.47 eV higher.", "Direct absorption that is under 1 per μm, but can still matter in a thick piece, begins at the least direct gap of 3.28 eV.", "Some polarisation reaches 1 per μm at 4.42 eV, and at 4.73 eV all of them do, a spread of 0.31 eV. By axis, it is first reached at 4.70 eV across c and 4.42 eV along c.", "Up to 10 eV, the mean ε₂, smoothed by 0.1 eV, has peaks of 0.61 at 5.6 eV and 0.53 at 6.4 eV.", "The order of its spins splits polarisations that the given structure makes alike, so the spread of the onsets is unsure, and the birefringence may owe something to that order.", "The remaining notes are on the crystal's structure and ground state.", "A distortion to a lower symmetry strains the crystal by up to 0.2% and shifts atoms by up to 0.07 Å, which is averaged out in the structure that is given."]}, "run_times": {"this_property": ["HSE06 single point with band energies (64 atoms, 8 k-points, bands at 4 k-points, spin-polarised): 2.7 min on 32 vCPUs (Intel Xeon).", "r²SCAN+U single point with independent-particle optics (64 atoms, 48 k-points, 24-point k-mesh for the optics, 420 bands, k·p interpolation between the k-points, spin-polarised): 5.0 min on 16 vCPUs (Intel Xeon).", "r²SCAN+U single point with independent-particle optics (64 atoms, 48 k-points, 1 k-point for the optics, 129 empty bands, spin-polarised): 7.9 min on 16 vCPUs (Intel Xeon).", "Together these used 4.9 vCPU-hours."]}}